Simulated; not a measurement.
{"formula": "SrMoON2", "space_group": "Pmc2_1", "property": "electric field gradients and quadrupole couplings", "method": {"name": "r²SCAN", "program": "dft", "known_error": "In our tests on 74 crystals, 83 quadrupole couplings of various elements lay typically 10% from the measured ones, and within 25% four times in five, though small ones can be far off."}, "notes": ["The gradients are for atoms at rest. Vzz is the tensor's principal value of largest size. A coupling is the size of eQVzz/h, for the isotope's tabulated quadrupole moment Q (Stone, IAEA, INDC(NDS)-0833, 2021). A site's number counts its element's sites in the structure's order."], "values": {"sites": {"Sr": {"Vzz_1e21_V_per_m2": -6.38, "asymmetry": 0.71, "isotope": "87Sr", "quadrupole_coupling_size_MHz": 47.1, "highest_NQR_line_MHz": 7.52}, "Mo": {"Vzz_1e21_V_per_m2": -17.0, "asymmetry": 0.34, "isotope": "95Mo", "quadrupole_coupling_size_MHz": 9.03, "highest_NQR_line_MHz": 2.65}, "O": {"Vzz_1e21_V_per_m2": 2.76, "asymmetry": 0.74, "isotope": "17O", "quadrupole_coupling_size_MHz": 1.71, "highest_NQR_line_MHz": 0.473}, "N1": {"Vzz_1e21_V_per_m2": 1.9, "asymmetry": 0.38, "Vzz_axis": "at 90° to its shortest bond (to Mo)", "isotope": "14N", "quadrupole_coupling_size_MHz": 0.938, "highest_NQR_line_MHz": 0.792}, "N2": {"Vzz_1e21_V_per_m2": -2.82, "asymmetry": 0.46, "Vzz_axis": "at 73° to its shortest bond (to Mo)", "isotope": "14N", "quadrupole_coupling_size_MHz": 1.39, "highest_NQR_line_MHz": 1.2}}}, "structure": {"cell": {"a": 3.722, "b": 6.117, "c": 5.998}, "sites": [["Sr", "2b", 0.5, 0.1789, 0], ["Mo", "2a", 0, 0.3084, 0.5001], ["O", "2a", 0, 0.073, 0.7069], ["N", "2a", 0, 0.4574, 0.168], ["N", "2b", 0.5, 0.2494, 0.4243]], "relaxed_in": "r²SCAN", "starting_structure": "a calculated one from the Open Quantum Materials Database"}, "ground_state": {"method": "r²SCAN", "program": "dft", "energy_above_hull_meV_per_atom": 29, "magnetic_order": "none"}, "notes_on_the_results": {"notes": ["By Löwdin's projections, N1's p orbital along the axis of Vzz holds 1.32 electrons, and the two across it 1.34 each on average; N2's p orbital along the axis of Vzz holds 1.49 electrons, and the two across it 1.32 each on average. These counts move charge from anions to cations, so they compare only between sites with like neighbours, and to about 0.03 electron. In our tests an imbalance of under 0.2 electron followed the gradient poorly.", "The remaining notes are on the crystal's structure and ground state.", "The crystal's relaxation began in space group Pmc2_1 with 20 atoms in the primitive cell, and ended within 0.03 Å of a smaller cell in that group.", "At its size, the gap in r²SCAN is typically 20 to 40% too narrow, by our tests, and can be under half the real one."]}, "run_times": {"this_property": ["r²SCAN single point with electric field gradients (10 atoms, 300 k-points): 34 s on 4 vCPUs (Intel Xeon).", "r²SCAN single point (10 atoms, 300 k-points): 44 s on 4 vCPUs (Intel Xeon).", "Together these used 5.2 vCPU-minutes."]}}